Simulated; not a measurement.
{"formula": "Pd2PtAg5", "space_group": "Immm", "property": "plasma frequency and Fermi velocity", "method": {"name": "r²SCAN", "program": "The DFT code and BoltzTraP2 26.3.1", "known_error": "In our tests on 28 metals, its plasma frequencies missed the measured ones by 13% in the median and were mostly too high, most of all in the magnets Fe and FeSn, at 1.7 and 2.6 times the measured."}, "notes": ["BoltzTraP2 interpolated the bands from 259 irreducible k-points. The sums over the Fermi surface are at 300 K, without spin–orbit coupling. The plasma frequency is Drude's, unscreened. All electrons are taken to have one mean free path λ, which isn't calculated. Correlations that make electrons heavier are left out."], "structure": {"cell": {"a": 2.765, "b": 9.057, "c": 10.538}, "sites": [["Pd", "4i", 0, 0, 0.2364], ["Pt", "2b", 0, 0.5, 0.5], ["Ag", "2c", 0.5, 0.5, 0], ["Ag", "8l", 0, 0.2663, 0.1292]], "relaxed_in": "r²SCAN", "starting_structure": "a calculated one from the Alexandria database"}, "values": {"plasma_frequency_eV": 5.37, "rms_fermi_velocity_1e5_m_per_s": 6.96, "resistivity_times_mean_free_path_1e-16_ohm_m2": 13.1, "lowest_plasma_frequency_eV": 4.4, "highest_plasma_frequency_eV": 6.62, "resistivity_times_mean_free_path_along_best_axis_1e-16_ohm_m2": 8.61, "resistivity_times_mean_free_path_along_worst_axis_1e-16_ohm_m2": 18.4}, "ground_state": {"method": "r²SCAN", "program": "dft", "energy_above_hull_meV_per_atom": 89, "magnetic_order": "none"}, "notes_on_the_results": {"notes": ["The plasma frequency is 6.62 eV along a, 4.83 along b and 4.40 along c, with a root mean square of 5.37. On their own k-mesh, these sums have 0.38 states per eV and atom at the Fermi level.", "The resistivity times λ is 8.61 × 10⁻¹⁶ Ω m² along a, 17.0 along b and 18.4 along c, with a harmonic mean of 13.1."]}, "run_times": {"this_property": ["r²SCAN single point with band energies (8 atoms, 375 k-points, bands at 102 k-points): 33 s on 4 vCPUs (Intel Xeon).", "r²SCAN single point with band energies, 2 runs (8 atoms, 375 k-points): 19 s (bands at 259 k-points) and 25 s (bands at 320 k-points) on 16 vCPUs (Intel Xeon).", "BoltzTraP2, band interpolation and Boltzmann transport, 2 runs (8 atoms, 7 bands): 12 s (259 irreducible k-points) and 13 s (102 irreducible k-points) on 4 vCPUs (AMD EPYC).", "Together these used 16 vCPU-minutes."]}}